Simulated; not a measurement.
{"formula": "Ni8Zn", "space_group": "I4/mmm", "property": "optical response and colour of a metal", "method": {"name": "r²SCAN", "program": "dft", "known_error": "In our tests on 21 metals, its reflectance near 633 nm missed the measured one by 4 percentage points in the median, but by 19 to 28 in copper, TiN and AuAl₂, and in an earlier test by 38 in VN."}, "notes": ["The spectrum is that of independent particles, without local fields or spin–orbit coupling. The free electrons' damping isn't calculated, but taken as 0.1 eV. The transitions between bands are smeared by 0.1 eV, and their lifetimes, which would smooth peaks and dips, are left out.", "A reflectance is a flat surface's at normal incidence, and the colour is that of its mirror reflection in daylight. They and ε are means over polarisations. The film is free-standing and has that mean ε, and the sunlight is AM1.5G. The sphere is far smaller than the wavelength, and a value for a range is a mean over photon energy.", "These are the figures of the magnetic order that is given, and can change much with that order. The plasma energy and colour can be far off if the moments are false.", "The lowest plasmon is taken as the first energy at which ε₁ rises through zero with an ε₂ under 2, or under 5 if that zero is sharp. The strongest peak of energy loss can lie far higher. Over 8 eV ε₁ often grazes zero, so the plasmon can be many eV wide, and another zero could have counted. Its energy hasn't been tested against measurement.", "The remaining notes are on the crystal's structure and ground state.", "r²SCAN can give a metal moments that are too large, or that the real one lacks, and can choose the wrong order."], "structure": {"cell": {"a": 7.424, "c": 3.497}, "sites": [["Ni", "8h", 0.3311, 0.3311, 0], ["Ni", "8i", 0.3354, 0, 0], ["Zn", "2a", 0, 0, 0]], "relaxed_in": "r²SCAN", "starting_structure": "a calculated one from the Alexandria database"}, "values": {"unscreened_plasma_energy_of_free_electrons_eV": 5.81, "polarisation_of_plasmon_and_onset": "none, as they are those of the mean ε", "lowest_plasmon_eV": 11.19, "interband_onset_eV": null, "reflectance_percent": {"450 nm": 63, "550 nm": 67, "633 nm": 67, "650 nm": 67}, "permittivity_at_633_nm": {"ε1": -12, "ε2": 21}, "interband_ε2": {"0.5 eV": 80, "0.75 eV": 44, "1 eV": 41, "1.25 eV": 35, "1.5 eV": 25, "2 eV": 20, "3 eV": 11, "5 eV": 5.8}, "plasmonic_quality_−ε1/ε2_at_633_nm": 0.57, "colour_CIELAB": {"L*": 85, "a*": -1, "b*": 3, "C*": 3}, "sunlight_absorbed_by_an_opaque_piece_percent": 28, "daylight_through_a_10_nm_film_percent": 22, "width_of_hyperbolic_range_eV": 0.0, "absorption_of_a_small_sphere_in_water_um2_per_um3": {"400 to 700 nm": 16, "700 to 1350 nm": 3.6}, "mean_interband_ε2_from_800_to_2500_nm": 41}, "ground_state": {"method": "r²SCAN", "program": "dft", "energy_above_hull_meV_per_atom": 22, "magnetic_order": "ferromagnetic"}, "notes_on_the_results": {"notes": ["The free electrons' plasma energy is 5.81 eV (5.8 across c and 5.9 along c). The mean ε₁ first rises through zero at 4.76 eV, but with an ε₂ of 4.8 that is too damped to count as a plasmon. With such a loss a zero counts only if its width is under a fifth of its energy, and this one's width is 1.96 eV. The lowest zero that is sharp, or has little loss, is the plasmon at 11.19 eV.", "Up to 8 eV, the mean ε₂ of the transitions between bands has a local peak of 8.0 at 5.7 eV. It is already over 1 at 0.3 eV, the lowest energy that is looked at, so no onset is given. A clear window, in which it stays under 1 just above the plasmon, is looked for only where the plasmon lies under 5 eV.", "At 633 nm, depending on the polarisation, it reflects 66% across c and 69% along c, a contrast of 3 points.", "Between 0.5 and 5 eV, a small sphere of it in water absorbs with its most prominent peak at 4.36 eV, where its cross-section for each volume is 87 μm² per μm³ and ε is −1.9 + 4.8i. The sphere's plasmon needs ε₁ near −3.5 and a small ε₂.", "From 5.48 eV to 5.62 eV, ε₁ is negative for one polarisation and positive for another, and that is the widest of several such stretches. But to count as hyperbolic it has to be larger in size than ε₂ in both, and no such range is 0.05 eV wide. Within that stretch it comes nearest at 5.56 eV, where ε is 0.20 + 7.1i across c and −0.56 + 7.5i along c."]}, "run_times": {"this_property": ["r²SCAN single point with independent-particle optics (9 atoms, 1,029 k-points, 155 bands, k·p interpolation between the k-points, spin-polarised): 2.6 min on 4 vCPUs (AMD EPYC)."]}}